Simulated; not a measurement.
{"formula": "Mn2GaS4", "space_group": "Fd-3m", "property": "orbital make-up of the electronic states", "method": {"name": "r²SCAN, with Löwdin's projections of the states", "program": "our DFT code", "known_error": "In our tests on 61 crystals, our DFT code and VASP agreed within 0.05 eV on a centre and 1 point on a share nine times in ten, but another choice of orbitals often changes a share by 10 to 60% of itself, and typically moves a centre by 0.1 eV, or by 0.3 for an early metal's d and 0.7 for a metal's p."}, "notes": ["Our DFT code projects the states on free atoms' orbitals, made orthogonal by Löwdin's method, and our own script averages over energy, so counts and shares are approximate.", "A shell's centre is the mean energy of the middle 80% of its filled states, over all its element's atoms, and its marks are the means around their 10% and 90% points. Its count includes its share of the bonds, so a formally empty shell has one too.", "Energies are from the Fermi level, and states are counted down to −12 eV, or −17 for Ga 4s, Ga 4p and S 3p. A shell may have gaps between its marks, so its centre is a mean and needn't be a level. Weight in a distant band can pull a mark far out, and the centre too.", "Densities of states are of both spins, and are converged to about 5%, except beside narrow peaks and in dips. Those at the Fermi level are averaged over about 0.1 eV, so beside a steep edge they take in its tail.", "The rest of the states lies in shells that aren't named, such as most elements' outer s, or in no orbital, as between the atoms. Most metals' empty p shells aren't projected on, so their neighbours' counts and shares take in part of that weight.", "The remaining notes are on the crystal's structure and ground state.", "Without a U, r²SCAN can turn an insulating sulfide or selenide with moments into a metal, as r²SCAN did GaV₄S₈ in our tests, though most such metals had no gap in HSE06 either.", "r²SCAN can give a metal moments that are too large, or that the real one lacks, and can choose the wrong order."], "structure": {"origin_choice": 2, "cell": {"a": 10.213}, "sites": [["Mn", "16c", 0, 0, 0], ["Ga", "8b", 0.375, 0.375, 0.375], ["S", "32e", 0.2446, 0.2446, 0.2446]], "relaxed_in": "r²SCAN", "starting_structure": "a calculated one from the Alexandria database"}, "values": {"filled_shells": {"Mn 3d": {"electrons_per_atom": 5.2, "centre_eV": -3.38, "lower_mark_eV": -4.9, "upper_mark_eV": -1.4}, "Ga 4s": {"electrons_per_atom": 1.0, "centre_eV": -8.76, "lower_mark_eV": -14.2, "upper_mark_eV": -4.6}, "Ga 4p": {"electrons_per_atom": 1.6, "centre_eV": null, "lower_mark_eV": null, "upper_mark_eV": -2.4}, "S 3p": {"electrons_per_atom": 4.8, "centre_eV": -3.57, "lower_mark_eV": -6.0, "upper_mark_eV": -1.3}}, "states_at_the_fermi_level_per_eV_per_atom": 0.33, "mean_states_per_eV_per_atom_in_ranges_from_the_fermi_level": {"−1.5 to 0 eV": 0.34, "−0.3 to 0 eV": 0.33, "0 to 0.3 eV": 0.46, "0 to 1.5 eV": 0.18}, "shares_at_the_fermi_level_percent": {"S 3p": 65, "Mn 3d": 30, "Ga 4s": 1, "Ga 4p": 1, "the rest": 3}, "states_at_the_fermi_level_per_eV_per_atom_of_its_element": {"Mn 3d": 0.35, "Ga 4s": 0.019, "Ga 4p": 0.017, "S 3p": 0.37}}, "ground_state": {"method": "r²SCAN", "program": "our DFT code", "energy_above_hull_meV_per_atom": 35, "magnetic_order": "ferromagnetic"}, "notes_on_the_results": {"notes": ["Part of Ga 4p lies far down, among the s bands, which pull its lower mark down to −13.6 eV, and can pull its centre too, which comes out at −7.40 eV, so neither is given as a value.", "Within 1.5 eV of the Fermi level the density of states, per eV and atom and averaged over about 0.1 eV, is highest (0.53) at +0.25 eV. It stays above half of that from −0.93 to +0.33 eV. Within 1.5 eV of the Fermi level it is lowest (0.034) at +0.55 eV."]}, "run_times": {"this_property": ["Our DFT code, r²SCAN single point with density of states (14 atoms, 6×6×6 k-mesh, 11×11×11 k-mesh for the density of states, spin-polarised): 25 s on 16 vCPUs (AMD EPYC)."]}}